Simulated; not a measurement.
{"formula": "Mg2CdSeS2", "space_group": "Cmc2_1", "property": "spontaneous polarisation and its reversal", "method": {"name": "r²SCAN+rVV10, by the Berry phase along a path from a relaxed non-polar structure, at 0 K", "program": "The DFT code, with our own scripts for that structure, the path, the branch and the barrier", "known_error": "In our tests on 22 ferroelectric phases, the polarisation at 0 K was typically 28% from the one measured at finite temperature and usually too high, by half or more in all five with barriers under 5 meV per atom. At worst it was 6.6 times the measured one in SrBi₂Ta₂O₉ and 3.5 times in Sn₂P₂S₆, or 1.9 and 2.3 times other published values, which we took up only after seeing those misses. No measurement tests the barrier or the field."}, "notes": ["The polarisation is the change from the reference, a non-polar structure halfway to the reversed crystal, on the one branch that the Berry phase follows over 7 points of a path from there to the crystal, which are interpolated and not relaxed. It is the charge that this route carries, and one that moves other atoms, or turns whole molecules, can give another size or the opposite sign.", "The reference was relaxed with its symmetry held, and is given with its own axes, origin and order of sites.", "The shifts of the crystal's sites run from the reference to the crystal, and are measured from the mean of the S atoms.", "The reference is the top of the path. Another route could be easier.", "The ideal field comes from the path's steepest slope of the energy against the polarisation, with the whole crystal turning over at once. Real crystals switch at far lower fields, by moving the walls between domains, if they don't break down first.", "Of four far references that were found, DFT was given only the two that a learned potential, PET-OMat, chose after relaxing each itself. No value here is the potential's.", "Beside a near reference, a far one is taken for the top of the polar well only where a firm path with a low barrier leads to it.", "The remaining notes are on the crystal's structure and ground state.", "The gap in r²SCAN+rVV10 is typically 20 to 30% too narrow, by our tests."], "caution": "Some of these results are doubtful; see the notes after them.", "values": {"spontaneous_polarisation_μC_per_cm2": 53.3, "switching_barrier_upper_bound_meV_per_atom": 60.6, "polar_well_depth_upper_bound_meV_per_atom": 60.6, "ideal_switching_field_upper_bound_MV_per_cm": 22.8, "its_components_along_the_axes_μC_per_cm2": {"c": 53.3}, "quanta_between_branches_μC_per_cm2": {"c": 36.4}, "shifts_along_the_polarisation_Å": {"Mg": 0.87, "Cd": 0.76, "Se": 0.09, "S": 0.0}, "reference_band_gap_eV": 2.1, "reference_energy_above_the_crystal_meV_per_atom": 60.6, "reference_structure": {"space_group": "Cmcm", "cell": {"a": 13.214, "b": 7.592, "c": 5.522}, "sites": [["Mg", "8g", 0.1731, 0.1609, 0.25], ["Cd", "4c", 0, 0.6792, 0.25], ["Se", "4c", 0, 0.3222, 0.25], ["S", "8g", 0.1728, 0.839, 0.25]]}}, "structure": {"cell": {"a": 12.379, "b": 7.112, "c": 6.644}, "sites": [["Mg", "8b", 0.1739, 0.1601, 0], ["Cd", "4a", 0, 0.3201, 0.4829], ["Se", "4a", 0, 0.3205, 0.8823], ["S", "8b", 0.1735, 0.1604, 0.3684]], "relaxed_in": "r²SCAN+rVV10", "starting_structure": "a calculated one from the Alexandria database"}, "ground_state": {"method": "r²SCAN+rVV10", "program": "dft", "energy_above_hull_meV_per_atom": 59, "magnetic_order": "none"}, "notes_on_the_results": {"notes": ["The path has a gap at every point that was calculated.", "The search went on to far references, which take a large shear, or a shift of over 1.2 Å for some atom or 0.56 Å as a root mean square. Their paths' values are printed only for comparison, since a real crystal may well not switch by so long a route.", "A far one, in space group I4/mmm, lies 26.8 meV per atom above the crystal. Its unrelaxed path's barrier is 127 meV per atom, and it carries 53.3 μC/cm².", "A far one, in space group Cmmm, lies 355 meV per atom above the crystal. It gives no polarisation, since it has no gap, or one under 0.15 eV, in r²SCAN+rVV10 (whose gaps are usually too narrow)."]}, "run_times": {"this_property": ["r²SCAN+rVV10 relaxation, 5 runs (12 atoms, 36 k-points): from 6 s (2 steps) to 25 s (12 steps) on 4 vCPUs, summing to 74 s.", "r²SCAN+rVV10 relaxation, 2 runs (12 atoms): 14 s (288 k-points, 2 steps) and 16 s (120 k-points, 8 steps) on 16 vCPUs (AMD EPYC).", "r²SCAN+rVV10 single point, 3 runs: from 6 s (6 atoms, 400 k-points) to 12 s (12 atoms, 175 k-points) on 4 vCPUs, summing to 28 s.", "r²SCAN+rVV10 single point with band energies (12 atoms, 36 k-points, bands at 45 k-points): 8 s on 16 vCPUs (AMD EPYC).", "r²SCAN+rVV10 single point with band energies, 5 runs: from 4 s (6 atoms, 72 k-points, bands at 15 k-points) to 7 s (12 atoms, 36 k-points, bands at 8 k-points) on 4 vCPUs, summing to 29 s.", "r²SCAN+rVV10 single point with Berry-phase polarisation, 14 runs (12 atoms): from 55 s (150 k-points) to 88 s (6×6×6 k-mesh) on 4 vCPUs, summing to 17 min.", "r²SCAN+rVV10 single point with Berry-phase polarisation, 4 runs (12 atoms, 6×6×6 k-mesh): 35 to 45 s each on 16 vCPUs (AMD EPYC), summing to 2.6 min.", "The learned potential PET-OMat, screening of polarisation-switching paths (12 atoms, 4 paths): 17 s on 4 vCPUs (AMD EPYC).", "Together these used 2.2 vCPU-hours."]}}